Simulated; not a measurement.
{"formula": "Ti3Ir2Au", "space_group": "P4/mmm", "property": "optical response and colour of a metal", "method": {"name": "r²SCAN", "program": "dft", "known_error": "In our tests on 21 metals, its reflectance near 633 nm missed the measured one by 4 percentage points in the median, but by 19 to 28 in copper, TiN and AuAl₂, and in an earlier test by 38 in VN."}, "notes": ["The spectrum is that of independent particles, without local fields or spin–orbit coupling. The free electrons' damping isn't calculated, but taken as 0.1 eV. The transitions between bands are smeared by 0.1 eV, and their lifetimes, which would smooth peaks and dips, are left out.", "A reflectance is a flat surface's at normal incidence, and the colour is that of its mirror reflection in daylight. They and ε are means over polarisations. The film is free-standing and has that mean ε, and the sunlight is AM1.5G. The sphere is far smaller than the wavelength, and a value for a range is a mean over photon energy.", "These are the figures of the magnetic order that is given, and can change much with that order. The plasma energy and colour can be far off if the moments are false.", "The lowest plasmon is taken as the first energy at which ε₁ rises through zero with an ε₂ under 2, or under 5 if that zero is sharp. The strongest peak of energy loss can lie far higher. Over 8 eV ε₁ often grazes zero, so the plasmon can be many eV wide, and another zero could have counted. Its energy hasn't been tested against measurement.", "The remaining notes are on the crystal's structure and ground state.", "r²SCAN can give a metal moments that are too large, or that the real one lacks, and can choose the wrong order."], "structure": {"cell": {"a": 2.935, "c": 10.865}, "sites": [["Ti", "1a", 0, 0, 0], ["Ti", "2g", 0, 0, 0.316], ["Ir", "2h", 0.5, 0.5, 0.1515], ["Au", "1d", 0.5, 0.5, 0.5]], "relaxed_in": "r²SCAN", "starting_structure": "a calculated one from the Alexandria database"}, "values": {"unscreened_plasma_energy_of_free_electrons_eV": 4.5, "least_unscreened_plasma_energy_over_polarisations_eV": 3.58, "polarisation_of_plasmon_and_onset": "across c", "lowest_plasmon_eV": 12.48, "interband_onset_eV": null, "reflectance_percent": {"450 nm": 51, "550 nm": 55, "633 nm": 51, "650 nm": 52}, "permittivity_at_633_nm": {"ε1": 6.6, "ε2": 21}, "interband_ε2": {"0.5 eV": 56, "0.75 eV": 45, "1 eV": 39, "1.25 eV": 27, "1.5 eV": 24, "2 eV": 21, "3 eV": 19, "5 eV": 13}, "colour_CIELAB": {"L*": 78, "a*": -3, "b*": 3, "C*": 4}, "sunlight_absorbed_by_an_opaque_piece_percent": 42, "daylight_through_a_10_nm_film_percent": 18, "width_of_hyperbolic_range_eV": 0.0, "absorption_of_a_small_sphere_in_water_um2_per_um3": {"400 to 700 nm": 11, "700 to 1350 nm": 5.0}, "mean_interband_ε2_from_800_to_2500_nm": 37}, "ground_state": {"method": "r²SCAN", "program": "dft", "energy_above_hull_meV_per_atom": 24, "magnetic_order": "ferromagnetic"}, "notes_on_the_results": {"notes": ["The free electrons' plasma energy is 4.50 eV (4.9 across c and 3.6 along c). The plasmon is given for light polarised across c, where the crystal conducts best. That polarisation's ε₁ first rises through zero at 1.18 eV, but with an ε₂ of 27 that is too damped to count as a plasmon. The lowest zero that is sharp, or has little loss, is the plasmon at 12.48 eV.", "Up to 8 eV, the mean ε₂ of the transitions between bands has a local peak of 57 at 0.5 eV. For light polarised across c, the ε₂ of the transitions between bands is already over 1 at 0.3 eV, the lowest energy that is looked at, so no onset is given. A clear window, in which it stays under 1 just above the plasmon, is looked for only where the plasmon lies under 5 eV.", "At 633 nm, by axis, ε is 10 + 22i across c and −0.24 + 20i along c. Depending on the polarisation, it reflects 50% across c and 54% along c, a contrast of 4 points.", "The absorption of a small sphere of it in water has no strong, clear peak between 0.5 and 5 eV, but rises to 41 μm² per μm³ by 5 eV. The sphere's plasmon needs ε₁ near −3.5 and a small ε₂.", "From 3.04 eV to 4.31 eV, ε₁ is negative for one polarisation and positive for another, and that is the widest of several such stretches. But to count as hyperbolic it has to be larger in size than ε₂ in both, and no such range is 0.05 eV wide. Within that stretch it comes nearest at 3.52 eV, where ε is −2.8 + 17i across c and 4.9 + 18i along c."]}, "run_times": {"this_property": ["r²SCAN single point with independent-particle optics (6 atoms, 1,152 k-points, 102 bands, k·p interpolation between the k-points, spin-polarised): 3.0 min on 4 vCPUs (AMD EPYC)."]}}